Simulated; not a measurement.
{"material": "amorphous Si₃₁Ge₂₇S₂₂Se₂₀", "family": "selector and phase-change alloys", "design": {"base": "Ge", "second": "S", "second_percent": 22, "third": "Si", "third_percent": 31, "fourth": "Se", "fourth_percent": 20}, "nominal_atomic_percent": {"Ge": 27.0, "S": 22.0, "Se": 20.0, "Si": 31.0}, "method": "One cell of this glass, which learned potentials quenched from the melt and DFT then relaxed. One cell's values scatter about the glass's. The melts were cooled under a load, which was chosen to bring six trial glasses near their measured densities. So fast a quench leaves more disorder than a real glass has, and the composition may really crystallise or unmix. VASP then calculated the cells in r²SCAN+rVV10 at one k-point, without spin. A cell counts as relaxed if no force is over 0.15 eV/Å. A learned potential proposes how the ions follow a strain or a field, and directions in which it slides are pinned. That can leave one cell's modulus a fifth too high. The moduli are Voigt's averages, an upper bound. Neighbours are counted within 0.4 Å of the sum of their covalent radii but not across four-membered rings, and their means are over the atoms. The mean bond length averages each kind of bond's median. The formation energy is from the elements' crystals and molecules, whose runs had their own cutoff and k-meshes, with no correction. The electrons' responses are plain r²SCAN's. The spectrum is of independent electrons on a finer mesh, with the empty bands raised by HSE06's shift. Tauc's line is fitted where α is 100,000 to 400,000 per cm. The index is at 1550 nm, from that spectrum alone. The index leaves out the defects' absorption, below the Tauc gap or under 0.25 eV in r²SCAN. A nearly gapless cell's index can be a fifth from the others'.", "check_against_measurements": {"summary": "Against measurements on chalcogenide films and glasses, this method's mean error, and its root-mean-square error in a change, were: density 3% low and 4% (32 cases, and 1 with no value); Young's modulus 14% low and 20% (32 cases); index 7% high and 11% (18 cases); dielectric constant κ 4% high and 24% (8 cases, and 2 with no value); Tauc gap 22% low and 29% (27 cases). Over amorphous materials of all sorts, they were 1% high and 2% for 50 bond lengths, and 1% high and 13% for 53 coordination numbers. Between like materials the Tauc gap did no better than predicting no change. There were too few cases to judge dielectric constant κ. No formation energy or thermal conductivity was compared.", "properties": {"density": {"bar": "met", "least_change_taken_as_resolved": "10%"}, "Young's modulus": {"bar": "missed, with an error in a change of 20%, against a bar of 13% and 44% for predicting no change", "least_change_taken_as_resolved": "22%"}, "refractive index": {"bar": "missed, with an error in a change of 11%, against a bar of 3.5% and 22% for predicting no change", "least_change_taken_as_resolved": "13%"}, "mean bond length": {"bar": "missed, with an error in a change of 2.7% among films, against a bar of 2% and 22% for predicting no change", "least_change_taken_as_resolved": "4%"}, "mean coordination number": {"bar": "missed, with an error in a change of 13% (15% among films), against a bar of 10% and 69% for predicting no change", "least_change_taken_as_resolved": "17%"}}, "failed": {"Tauc gap, between like materials": "an error in a change of 29%, against a bar of 9% and 24% for predicting no change"}}, "atoms_in_the_cell": {"Ge": 27, "S": 22, "Se": 20, "Si": 31}, "density_g_per_cm3": 3.466, "youngs_modulus_gpa": 46.184, "mean_coordination": 3.2, "mean_bond_length_angstrom": 2.35, "formation_energy_ev_per_atom": -0.201, "bulk_modulus_gpa": 30.994, "shear_modulus_gpa": 18.449, "failures": [], "structure_from_the_learned_potential": {"cubic_cell_side_angstrom": 13.475, "positions_angstrom": {"Ge": [[7.158, 0.376, 6.811], [12.241, 11.97, 7.318], [0.19, 4.933, 10.409], [10.98, 0.576, 7.689], [6.955, 8.921, 5.603], [6.309, 3.405, 2.016], [12.029, 1.901, 4.033], [12.462, 3.599, 2.294], [7.635, 11.318, 12.371], [11.888, 7.223, 2.189], [2.948, 10.424, 11.171], [8.407, 1.638, 5.07], [8.757, 0.584, 8.815], [2.675, 12.072, 13.086], [2.155, 10.704, 4.914], [8.097, 3.707, 3.665], [2.242, 1.985, 10.961], [13.127, 10.464, 1.752], [11.562, 9.037, 0.376], [0.406, 8.406, 12.587], [12.028, 11.534, 3.624], [1.91, 10.246, 8.906], [1.125, 0.869, 8.997], [1.275, 9.066, 3.187], [12.297, 1.49, 9.493], [8.102, 10.891, 4.207], [0.603, 0.818, 4.877]], "S": [[8.722, 5.899, 8.985], [5.08, 10.872, 10.597], [7.455, 2.911, 0.049], [5.56, 5.874, 11.295], [8.816, 13.398, 3.609], [12.957, 11.578, 10.964], [4.355, 1.583, 0.652], [10.519, 0.195, 0.916], [7.489, 8.612, 10.278], [2.689, 4.759, 13.337], [8.406, 7.474, 2.778], [11.149, 7.659, 10.617], [13.275, 6.372, 0.384], [8.673, 6.639, 12.86], [6.225, 8.689, 0.064], [5.069, 13.107, 4.047], [5.627, 5.583, 1.636], [3.853, 2.29, 6.099], [10.921, 3.5, 12.323], [10.019, 3.928, 6.782], [1.047, 3.881, 6.881], [2.649, 7.512, 2.1]], "Se": [[9.49, 9.222, 7.987], [8.114, 2.701, 9.75], [6.947, 5.32, 5.1], [7.659, 11.524, 6.566], [10.69, 5.166, 2.623], [4.062, 6.957, 6.766], [13.406, 7.551, 4.516], [3.059, 8.232, 12.221], [9.489, 12.744, 10.842], [3.661, 3.374, 9.64], [1.746, 0.379, 2.581], [3.836, 11.006, 1.458], [11.804, 6.335, 7.179], [5.722, 0.637, 11.138], [10.502, 9.893, 4.538], [3.744, 12.681, 7.619], [5.247, 8.458, 3.871], [9.363, 10.137, 0.742], [7.113, 12.755, 0.788], [1.093, 4.386, 3.105]], "Si": [[0.386, 12.021, 9.061], [4.851, 0.406, 6.061], [9.748, 4.02, 8.922], [1.895, 4.556, 8.772], [10.568, 2.058, 5.924], [1.091, 3.724, 12.257], [3.403, 10.495, 7.014], [13.25, 7.295, 10.516], [11.665, 3.648, 10.278], [3.261, 12.182, 3.336], [10.36, 7.227, 8.687], [12.979, 8.261, 6.745], [11.741, 13.365, 11.195], [12.679, 2.866, 13.425], [4.158, 7.266, 10.425], [6.451, 6.62, 3.29], [6.92, 7.39, 11.924], [10.867, 0.067, 3.014], [1.609, 5.794, 1.405], [6.315, 1.159, 13.29], [5.495, 9.019, 9.595], [12.392, 0.51, 13.395], [0.903, 8.159, 8.654], [8.166, 8.165, 0.801], [3.728, 0.644, 12.284], [11.266, 9.893, 6.76], [5.167, 8.945, 7.251], [0.606, 12.502, 0.806], [0.129, 12.017, 5.346], [2.748, 6.7, 8.6], [1.824, 1.887, 6.785]]}}, "structure_relaxed_by_dft": {"cubic_cell_side_angstrom": 13.483, "positions_angstrom": {"Ge": [[7.106, 0.599, 6.702], [12.237, 11.973, 7.325], [0.144, 4.912, 10.405], [10.741, 0.406, 7.793], [6.966, 8.962, 5.632], [6.295, 3.444, 2.047], [12.04, 1.833, 4.107], [12.351, 3.568, 2.363], [7.791, 11.501, 12.436], [11.709, 7.459, 2.112], [2.968, 10.449, 11.145], [8.461, 1.769, 4.942], [8.478, 0.151, 8.972], [2.64, 12.076, 13.046], [2.19, 10.68, 4.868], [8.301, 3.84, 3.456], [2.195, 1.969, 10.95], [13.141, 10.375, 1.731], [11.489, 9.27, 0.15], [0.349, 8.459, 12.596], [12.078, 11.485, 3.605], [1.956, 10.288, 8.87], [1.075, 0.92, 8.948], [1.223, 8.974, 3.267], [12.219, 1.422, 9.486], [8.171, 10.95, 4.178], [0.616, 0.771, 4.878]], "S": [[8.723, 5.829, 9.019], [5.107, 10.868, 10.607], [7.413, 3.012, 0.011], [5.551, 5.886, 11.352], [8.869, 13.372, 3.62], [13.152, 11.591, 10.987], [4.28, 1.66, 0.58], [10.587, 0.211, 0.923], [7.493, 8.591, 10.268], [2.619, 4.826, 13.362], [8.427, 7.622, 2.758], [11.178, 7.682, 10.613], [13.139, 6.448, 0.394], [8.7, 6.74, 12.882], [6.202, 8.724, 0.051], [5.074, 13.095, 3.893], [5.578, 5.656, 1.693], [3.841, 2.311, 6.009], [10.921, 3.429, 12.368], [10.045, 3.875, 6.821], [1.045, 3.902, 6.846], [2.587, 7.5, 2.107]], "Se": [[9.506, 9.135, 7.912], [8.124, 2.54, 9.732], [7.224, 5.41, 5.019], [7.539, 11.621, 6.433], [10.612, 5.124, 2.844], [4.135, 6.905, 6.782], [0.237, 7.379, 4.801], [3.007, 8.245, 12.207], [9.759, 12.671, 11.168], [3.649, 3.352, 9.618], [1.793, 0.369, 2.6], [3.756, 10.893, 1.388], [11.859, 6.248, 7.248], [5.671, 0.663, 11.122], [10.574, 9.839, 4.565], [3.824, 12.71, 7.507], [5.237, 8.483, 3.908], [9.293, 10.3, 0.791], [7.073, 12.909, 0.819], [1.001, 4.387, 3.102]], "Si": [[0.425, 12.066, 9.032], [4.876, 0.435, 5.874], [9.699, 3.912, 8.946], [1.87, 4.531, 8.769], [10.555, 1.965, 6.015], [1.068, 3.742, 12.283], [3.447, 10.516, 6.974], [13.278, 7.293, 10.521], [11.618, 3.593, 10.308], [3.286, 12.138, 3.246], [10.37, 7.15, 8.71], [13.039, 8.17, 6.83], [11.908, 13.344, 11.323], [12.693, 2.893, 0.017], [4.158, 7.253, 10.451], [6.505, 6.689, 3.261], [6.912, 7.422, 11.96], [10.905, 0.011, 3.015], [1.462, 5.826, 1.408], [6.269, 1.275, 13.273], [5.51, 9.023, 9.615], [12.509, 0.529, 0.02], [0.975, 8.161, 8.694], [8.15, 8.285, 0.781], [3.695, 0.642, 12.277], [11.346, 9.834, 6.784], [5.168, 8.938, 7.276], [0.63, 12.47, 0.89], [0.153, 11.978, 5.348], [2.791, 6.671, 8.606], [1.838, 1.906, 6.729]]}}, "run_times": ["melt and quench on a learned NEP in LAMMPS, and an anneal on PET-MAD-S 1.6, 6 runs (100 atoms): 915 to 994 s each on 4 vCPUs (AMD EPYC, Intel Xeon).", "r²SCAN+rVV10 relaxation in VASP, 6 runs (100 atoms): 498 to 855 s each on 16 vCPUs (AMD EPYC).", "r²SCAN response to a field in VASP, with no result, 2 runs: 58 to 64 s each on 16 vCPUs (Intel Xeon).", "r²SCAN+rVV10 elastic constants in VASP, 6 runs (100 atoms): 654 to 1,188 s each on 16 vCPUs (AMD EPYC, Intel Xeon).", "HSE06 levels in VASP, 4 runs (100 atoms): 190 to 1,630 s each on 16 vCPUs (AMD EPYC).", "r²SCAN optical spectrum in VASP, 4 runs (100 atoms): 466 to 908 s each on 16 vCPUs (AMD EPYC, Intel Xeon).", "r²SCAN response to a field in VASP, 2 runs (100 atoms): 976 to 2,683 s each on 16 vCPUs (AMD EPYC, Intel Xeon).", "r²SCAN+rVV10 force constants in VASP, 2 runs (100 atoms): 494 to 760 s each on 16 vCPUs (Intel Xeon)."]}